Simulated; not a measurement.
{"formula": "Tl3CeY2S6", "space_group": "C2/m", "property": "a calculation that gave no result", "of": {"calculation": "a fit to the energies of spin orders", "settings": {"transition": "Curie"}}, "method": {"name": "a fit to the energies of spin orders, for the crystal as relaxed in r²SCAN+rVV10", "program": "The DFT code for the ground state"}, "notes": ["The remaining notes are on the crystal's structure and ground state.", "r²SCAN leaves the 4f electron of trivalent Ce at the Fermi level, which can make an insulator a metal. A partly filled 4f shell has several states in r²SCAN, and a calculation can end in one that is up to 0.1 eV per atom above the lowest.", "The ground state leaves out spin–orbit coupling, which may narrow or close its gap.", "r²SCAN+rVV10 can choose the wrong magnetic order, or give one to a crystal that really has none."], "caution": "Some of these results are doubtful; see the notes after them.", "structure": {"cell": {"a": 7.038, "b": 12.184, "c": 7.791, "beta": 107.51}, "sites": [["Tl", "2a", 0, 0, 0], ["Tl", "4g", 0, 0.335, 0], ["Ce", "2d", 0, 0.5, 0.5], ["Y", "4h", 0, 0.1667, 0.5], ["S", "4i", 0.2234, 0, 0.7004], ["S", "8j", 0.2394, 0.3282, 0.703]], "relaxed_in": "r²SCAN+rVV10", "starting_structure": "a calculated one from the Alexandria database"}, "ground_state": {"method": "r²SCAN+rVV10", "program": "dft", "energy_above_hull_meV_per_atom": 3, "magnetic_order": "ferromagnetic", "kind_of_order_is_decided_in_this_method": false}, "notes_on_the_results": {"notes": ["Those differ slightly, which adds to the error of any difference between the runs, and can by itself fail a check.", "The calculation in r²SCAN+rVV10 gave no ordering temperature. The couplings were to be fitted to the energies of collinear orders. 10 runs were made, in cells of up to 24 atoms, of which 3 are left out, for moments that changed their sizes or directions. The k-meshes have 30 to 32 points. That leaves too few to fix the couplings, so there are no values. Spins that turn over or change size with their order don't follow a Heisenberg model.", "The remaining notes are on the crystal's structure and ground state.", "The magnetic order is undecided, since the lowest states are too close to rank with confidence.", "Beside the open 4f shell of trivalent Ce, the gap in r²SCAN+rVV10 usually opens at the 4f levels, and one of this size was typically a third of HSE06's in our tests."]}, "run_times": {"this_calculation": ["r²SCAN+rVV10 single point, 6 runs (24 atoms, spin-polarised): from 76 s (30 k-points) to 4.1 min (32 k-points) on 16 vCPUs (Intel Xeon), summing to 13 min.", "r²SCAN+rVV10 single point, 4 runs (24 atoms, 32 k-points, spin-polarised): 30 to 60 s each on 16 vCPUs (Intel Xeon), summing to 2.9 min.", "Together these used 4.3 vCPU-hours."]}}